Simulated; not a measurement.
{"formula": "W2MoMn3B4", "space_group": "Amm2", "property": "relaxed structure and formation energy", "method": {"name": "r²SCAN", "program": "dft", "known_error": "On magnetic metals in our tests, it missed measured formation enthalpies by 0.08 eV per atom and volumes by 2% on average. Its competing phases and elements may have used any of our builds. Put on one zero, their energies agreed within 0.13 meV per atom in nine of ten, but about one magnetic run in fifty ended in another state."}, "notes": ["A learned potential took the relaxation's first steps, and DFT finished it. No distortion of lower symmetry was looked for, except any that an order of spins or orbitals brings, so the crystal may be unstable against one.", "The values with spin–orbit coupling rest on a further run, with no atom moved and the spins started along c. All the others leave it out.", "The hull is built from a list of measured and predicted phases of these elements, in the same method. Most of those were relaxed by a learned potential and then loosely by DFT, which in a few left the potential's cell as it was.", "In our tests the cohesive energies of 22 transition metals missed by 0.4 eV per atom on average, and a compound carries its elements' errors in proportion.", "The states at the Fermi level are averaged over about 0.1 eV.", "A label such as Mn1 counts that element's sites, in the structure's order.", "Our list of phases has no other structure of this formula, so none was compared.", "r²SCAN can give a metal moments that are too large, or that the real one lacks, and can choose the wrong order."], "structure": {"cell": {"a": 3.14, "b": 8.105, "c": 8.061}, "sites": [["W", "4d", 0, 0.1771, 0], ["Mo", "2a", 0, 0, 0.3265], ["Mn", "2a", 0, 0, 0.6797], ["Mn", "4e", 0.5, 0.2464, 0.7493], ["B", "2b", 0.5, 0, 0.1134], ["B", "2b", 0.5, 0, 0.88], ["B", "4e", 0.5, 0.1108, 0.5088]], "relaxed_in": "r²SCAN", "before_relaxation": {"source": "a calculated one, made by putting other elements into a structure from the Materials Project or the Crystallography Open Database and relaxing it with the learned potential PET-OMat", "space_group": "Amm2", "cell": {"a": 3.157, "b": 8.092, "c": 8.003}, "sites": [["W", "4d", 0, 0.178, 0], ["Mo", "2a", 0, 0, 0.3287], ["Mn", "2a", 0, 0, 0.6809], ["Mn", "4e", 0.5, 0.2469, 0.7506], ["B", "2b", 0.5, 0, 0.1162], ["B", "2b", 0.5, 0, 0.8775], ["B", "4e", 0.5, 0.1115, 0.5111]]}}, "values": {"formation_energy_eV_per_atom": -0.416, "energy_above_hull_meV_per_atom": 18, "cohesive_energy_eV_per_atom": 6.02, "band_gap_eV": 0.0, "states_at_fermi_level_per_eV_per_atom": 0.3, "unenhanced_sommerfeld_coefficient_mJ_per_K2_per_mol_of_atoms": 0.72, "density_g_per_cm3": 10.87, "volume_Å3_per_atom": 10.26, "magnetic_order": "antiferromagnetic", "kind_of_order_is_decided_in_this_method": true, "net_moment_μB_per_formula_unit": 0.0, "formation_energy_with_spin_orbit_eV_per_atom": -0.407, "band_gap_with_spin_orbit_eV": 0.0, "states_at_fermi_level_with_spin_orbit_per_eV_per_atom": 0.31, "dimensions_of_bonding": 3, "is_polar": true, "nearest_neighbours_Å": {"B–B": 1.8, "Mn–B": 2.23, "W–B": 2.32, "Mo–B": 2.33}, "neighbours": {"W": "6 B (2 at 2.32, 2 at 2.33 and 2 at 2.34 Å), 6 Mn (4 at 2.62, 1 at 2.95 and 1 at 2.99 Å), 3 W (1 at 2.87 and 2 at 3.14 Å) and 2 Mo at 2.97 and 3.00 Å", "Mo": "6 B at 2.33 Å, 5 Mn (4 at 2.66 and 1 at 2.85 Å), 4 W (2 at 2.97 and 2 at 3.00 Å) and 2 Mo at 3.14 Å", "Mn1": "6 B (2 at 2.25 and 4 at 2.27 Å), 4 Mn at 2.60 Å, 1 Mo at 2.85 Å and 4 W (2 at 2.95 and 2 at 2.99 Å)", "Mn2": "4 B at 2.23 to 2.39 Å, 2 Mn at 2.60 Å, 4 W at 2.62 Å and 2 Mo at 2.66 Å", "B1": "1 B at 1.88 Å, 4 W at 2.32 Å, 2 Mo at 2.33 Å and 2 Mn at 2.33 Å", "B2": "1 B at 1.88 Å, 4 Mn (2 at 2.25 and 2 at 2.26 Å) and 4 W at 2.34 Å", "B3": "1 B at 1.80 Å, 4 Mn (1 at 2.23, 2 at 2.27 and 1 at 2.39 Å), 2 W at 2.33 Å and 2 Mo at 2.33 Å"}, "lowest_mixture_of_other_formulas": [{"formula": "W2MnB2", "space_group": "P4/mbm", "share_of_atoms": 0.5, "formation_energy_eV_per_atom": -0.431, "structure_is_from": "the Materials Project"}, {"formula": "Mo2MnB2", "space_group": "P4/mbm", "share_of_atoms": 0.25, "formation_energy_eV_per_atom": -0.499, "structure_is_from": "the Materials Project"}, {"formula": "MnB", "space_group": "Pnma", "share_of_atoms": 0.2, "formation_energy_eV_per_atom": -0.468, "structure_is_from": "the Materials Project"}, {"formula": "Mn", "share_of_atoms": 0.05}], "energy_above_that_mixture_meV_per_atom": 18}, "notes_on_the_results": {"notes": ["The formation energy is relative to bcc W, bcc Mo, antiferromagnetic δ-Mn (lower in r²SCAN than its usual form) and α-rhombohedral B."]}, "run_times": {"relaxation_and_ground_state": ["r²SCAN single point, 21 runs: from 12 s (10 atoms, 80 k-points, spin-polarised) to 2.1 min (20 atoms, 224 k-points, spin-polarised, light settings) on 4 vCPUs, summing to 17 min.", "r²SCAN single point, 2 runs (20 atoms, 256 k-points, spin-polarised, light settings): 24 to 26 s each on 16 vCPUs (AMD EPYC).", "r²SCAN relaxation, 3 runs (spin-polarised, 6 steps): from 14 s (10 atoms, 384 k-points) to 35 s (20 atoms, 192 k-points) on 16 vCPUs (AMD EPYC), summing to 80 s.", "r²SCAN single point with band energies (20 atoms, 396 k-points, bands at 191 k-points, spin-polarised): 5 s on one H100 GPU.", "r²SCAN single point with density of states (20 atoms, 108 k-points, 864-point k-mesh for the density of states, spin-polarised): 75 s on 4 vCPUs (Intel Xeon 6975P-C).", "r²SCAN+SOC single point with density of states (20 atoms, 108 k-points, 864-point k-mesh for the density of states): 3.9 min on 16 vCPUs (AMD EPYC).", "Together these used 2.8 vCPU-hours and 5 s of an H100."]}}